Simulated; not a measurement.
{"formula": "Gd(NO3)(OH)2", "space_group": "P2_1", "property": "the band gap in LAK, TASK, mTASK or HLE17, semilocal stand-ins for a hybrid", "method": {"name": "a meta-GGA made for gaps, starting from the crystal as relaxed in r²SCAN+rVV10", "program": "VASP 6.6.1", "settings": {"functional": "TASK"}, "run_in": "TASK", "in_general": "Each meta-GGA is self-consistent on the ground state's structure and magnetic order, without spin–orbit coupling. Against measured gaps, our mean signed errors for s–p semiconductors and for insulators over 4.5 eV were: TASK +0.1 and −0.5 eV, mTASK +0.4 and +0.5, LAK −0.2 and −2.4, HLE17 −0.3 and −1.7, and r²SCAN −0.6 and −2.5. All were low for oxides with empty d shells, and TASK averaged −0.7 in oxides and fluorides. VASP gives the levels, and our own scripts find the band edges. Any check in GPAW calls Libxc through a wrapper of our own for LAK and HLE17, and makes some of its PAW files afresh.", "caveats": ["In an insulator, potentials of this kind put the f levels of Gd too near the Fermi level. So a real gap that involves them usually comes out too small, and is often missing where the shell holds electrons."]}, "notes": ["In an insulator, potentials of this kind put the f levels of Gd too near the Fermi level. So a real gap that involves them usually comes out too small, and is often missing where the shell holds electrons."], "structure": {"cell": {"a": 6.245, "b": 3.71, "c": 7.663, "beta": 97}, "sites": [["Gd", "2a", 0.2362, 0, 0.4059], ["N", "2a", 0.28, 0.3772, 0.0686], ["H", "2a", 0.0999, 0.9968, 0.7613], ["H", "2a", 0.3337, 0.4795, 0.6909], ["O", "2a", 0.0229, 0.0049, 0.6437], ["O", "2a", 0.1546, 0.115, 0.0773], ["O", "2a", 0.3138, 0.5116, 0.9296], ["O", "2a", 0.3742, 0.4974, 0.2146], ["O", "2a", 0.3766, 0.4942, 0.574]], "relaxed_in": "r²SCAN+rVV10", "starting_structure": "a measured one from the Crystallography Open Database"}, "values": {"band_gap_in_TASK_in_eV": 4.56, "excess_of_the_least_direct_gap_over_the_band_gap_in_TASK_in_eV": 0}, "notes_on_the_results": {"notes": ["Band gap in TASK, by VASP, on the structure and in the magnetic order that r²SCAN+rVV10 gave: 4.56 eV, direct. That is in the zone of the magnetic cell, which is twice as large as the crystal's primitive cell and folds its bands.", "Band gap in r²SCAN+rVV10 itself, by our DFT code in the ground state: 4.11 eV, direct.", "Moments within atomic spheres in TASK: Gd 6.94 μB (r²SCAN+rVV10 has 6.89)."]}, "run_times": {"this_calculation": ["VASP, TASK ground state and band-edge search, including its r²SCAN start (36 atoms, 36 k-points, spin-polarised): 3.3 h on 16 vCPUs (AMD EPYC)."]}}